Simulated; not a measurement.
{"material": "amorphous Ta₆₇Si₁₇Ti₁₆ oxide", "family": "optical oxide films and glasses", "design": {"base": "Ta", "second": "Si", "second_percent": 17, "third": "Ti", "third_percent": 16, "fourth": null, "fourth_percent": 0}, "nominal_atomic_percent": {"O": 70.01, "Si": 5.1, "Ta": 20.09, "Ti": 4.8}, "method": "One cell of this glass, which learned potentials quenched from the melt and DFT then relaxed. One cell's values scatter about the glass's. Springs kept the hot anions from pairing. So fast a quench leaves more disorder than a real glass has, and the composition may really crystallise or unmix. VASP then calculated the cells in r²SCAN+rVV10 at one k-point, without spin. A cell counts as relaxed if no force is over 0.15 eV/Å. A learned potential proposes how the ions follow a strain or a field, and directions in which it slides are pinned. That can leave one cell's modulus a fifth too high. The moduli are Voigt's averages, an upper bound. Neighbours are counted within 1.32 times the cation's usual distance to its three nearest anions, and their means are over the cations. The mean bond length averages each kind of bond's median. The formation energy is from the elements' crystals and molecules, whose runs had their own cutoff and k-meshes, with no correction. The electrons' responses are plain r²SCAN's. The spectrum is of independent electrons on a finer mesh, with the empty bands raised by HSE06's shift. Tauc's line is fitted where α is 30,000 to 200,000 per cm, and no gap is given where it ends well below the cells' lowest transitions. The index is at 633 nm, from ε∞ in a finite field, with that spectrum's dispersion.", "check_against_measurements": {"summary": "Against measurements on dense films and bulk glasses of oxides and oxynitrides, this method's mean error, and its root-mean-square error in a change, were: density 1% low and 5% (45 cases); Young's modulus 18% low and 21% (29 cases); index 1% high and 3% (34 cases); dielectric constant κ 3% low and 37% (76 cases); Tauc gap 13% low and 23% (31 cases, and 1 with no value). Over amorphous materials of all sorts, they were 1% high and 2% for 50 bond lengths, and 1% high and 13% for 53 coordination numbers. No formation energy or thermal conductivity was compared.", "properties": {"density": {"bar": "met", "least_change_taken_as_resolved": "12%"}, "Young's modulus": {"bar": "missed, with an error in a change of 21% (23% among films), against a bar of 11% and 64% for predicting no change", "least_change_taken_as_resolved": "26%"}, "refractive index": {"bar": "missed, with an error in a change of 4.1% among films, against a bar of 3.5% and 19% for predicting no change", "least_change_taken_as_resolved": "7%"}, "dielectric constant κ": {"bar": "missed, with an error in a change of 37% (45% among films), against a bar of 15% and 90% for predicting no change", "least_change_taken_as_resolved": "57%"}, "Tauc gap": {"bar": "missed, with an error in a change of 23%, against a bar of 9% and 39% for predicting no change", "least_change_taken_as_resolved": "26%"}, "mean bond length": {"bar": "missed, with an error in a change of 2.7% among films, against a bar of 2% and 22% for predicting no change", "least_change_taken_as_resolved": "4%"}, "mean coordination number": {"bar": "missed, with an error in a change of 13% (15% among films), against a bar of 10% and 69% for predicting no change", "least_change_taken_as_resolved": "17%"}}}, "atoms_in_the_cell": {"O": 70, "Si": 5, "Ta": 20, "Ti": 5}, "density_g_per_cm3": 6.23, "youngs_modulus_gpa": 75.513, "mean_coordination": 5.3, "mean_bond_length_angstrom": 1.9, "formation_energy_ev_per_atom": -3.04, "static_dielectric_constant": 16.701, "refractive_index": 2.036, "tauc_gap_ev": 4.534, "bulk_modulus_gpa": 50.424, "shear_modulus_gpa": 30.195, "electronic_dielectric_constant": 3.981, "hse06_gap_between_levels_at_gamma_ev": 4.54, "failures": [], "structure_from_the_learned_potential": {"cubic_cell_side_angstrom": 11.147, "positions_angstrom": {"O": [[0.542, 4.862, 0.987], [3.179, 3.232, 1.784], [7.743, 3.848, 4.73], [0.343, 9.826, 2.266], [0.572, 5.651, 5.416], [2.535, 6.748, 1.372], [9.161, 6.453, 5.177], [10.097, 2.317, 7.085], [2.524, 6.873, 7.35], [5.286, 2.496, 0.706], [11.039, 7.353, 0.848], [4.576, 4.113, 3.817], [3.012, 10.928, 9.682], [6.331, 10.247, 1.62], [3.986, 4.963, 8.417], [4.075, 7.068, 4.919], [0.667, 1.11, 3.364], [1.429, 1.297, 0.145], [9.65, 2.775, 1.191], [1.828, 7.908, 4.566], [0.497, 6.996, 9.475], [7.223, 0.557, 5.5], [5.297, 6.77, 10.141], [4.866, 0.219, 7.433], [8.854, 1.42, 3.412], [6.12, 2.223, 3.006], [7.433, 8.717, 6.593], [6.537, 6.447, 4.618], [1.205, 1.532, 8.555], [5.455, 0.374, 10.483], [9.837, 5.28, 7.353], [4.009, 8.731, 8.284], [6.284, 7.504, 1.147], [10.111, 3.308, 9.802], [4.82, 5.453, 1.003], [6.93, 4.765, 2.112], [7.653, 6.676, 9.605], [4.535, 9.278, 11.062], [3.665, 2.519, 9.998], [2.977, 7.241, 10.223], [8.31, 7.071, 2.628], [7.763, 1.652, 10.385], [6.532, 9.584, 9.089], [4.075, 8.495, 2.403], [8.701, 5.551, 0.354], [9.963, 0.311, 0.933], [9.725, 4.789, 3.156], [10.912, 7.679, 6.755], [5.491, 6.93, 7.276], [2.646, 10.639, 4.137], [0.837, 10.124, 8.059], [4.802, 9.353, 5.27], [5.224, 2.467, 5.687], [6.52, 4.151, 10.372], [0.452, 9.649, 10.557], [8.576, 8.818, 0.07], [1.003, 0.699, 5.844], [7.164, 9.1, 4.107], [3.114, 4.529, 5.727], [10.304, 0.546, 9.412], [9.41, 10.81, 6.997], [2.026, 4.68, 10.203], [3.893, 0.293, 1.423], [9.568, 8.783, 8.675], [9.761, 10.302, 4.491], [2.854, 2.132, 4.524], [1.123, 4.09, 7.78], [9.046, 9.648, 2.236], [3.429, 2.425, 7.35], [5.956, 2.363, 8.305]], "Si": [[1.853, 0.864, 4.47], [4.912, 1.832, 7.199], [5.091, 10.623, 0.685], [3.874, 3.282, 5.029], [10.412, 6.246, 6.171]], "Ta": [[11.069, 0.68, 7.381], [4.679, 10.254, 8.966], [2.723, 3.669, 8.7], [2.376, 6.307, 5.647], [6.798, 5.784, 0.059], [10.275, 0.114, 2.884], [1.388, 6.267, 11.034], [7.36, 2.092, 4.302], [8.286, 10.167, 5.666], [7.418, 8.759, 2.281], [5.889, 7.817, 5.709], [3.185, 1.866, 0.583], [10.516, 9.1, 0.827], [5.19, 3.848, 2.077], [9.934, 4.572, 1.351], [3.369, 8.859, 4.087], [7.968, 8.468, 9.489], [9.562, 1.668, 10.714], [8.09, 5.642, 3.854], [4.195, 7.393, 0.664]], "Ti": [[1.266, 0.096, 9.82], [0.173, 8.39, 8.356], [4.169, 6.824, 8.612], [10.531, 3.777, 8.073], [6.08, 2.344, 10.131]]}}, "structure_relaxed_by_dft": {"cubic_cell_side_angstrom": 11.091, "positions_angstrom": {"O": [[0.615, 4.808, 1.014], [3.14, 3.204, 1.771], [7.704, 3.773, 4.688], [0.349, 9.754, 2.268], [0.463, 5.655, 5.393], [2.49, 6.743, 1.376], [8.996, 6.418, 5.141], [10.014, 2.359, 7.147], [2.4, 6.935, 7.311], [5.23, 2.515, 0.686], [10.958, 7.29, 0.797], [4.56, 4.002, 3.919], [3.04, 10.913, 9.722], [6.294, 10.205, 1.675], [3.855, 4.922, 8.324], [4.006, 7.081, 4.913], [0.653, 1.139, 3.3], [1.393, 1.381, 0.113], [9.721, 2.64, 1.31], [1.76, 7.895, 4.471], [0.495, 6.935, 9.378], [7.221, 0.446, 5.532], [5.264, 6.69, 10.069], [4.737, 0.227, 7.404], [8.722, 1.314, 3.439], [6.067, 2.171, 2.94], [7.451, 8.609, 6.624], [6.423, 6.391, 4.517], [1.361, 1.617, 8.46], [5.456, 0.382, 10.47], [9.705, 5.348, 7.367], [3.972, 8.683, 8.277], [6.253, 7.457, 1.125], [10.1, 3.389, 9.889], [4.771, 5.43, 1.04], [6.863, 4.735, 2.116], [7.643, 6.643, 9.569], [4.543, 9.221, 10.992], [3.687, 2.473, 9.837], [2.949, 7.161, 10.157], [8.274, 7.009, 2.574], [7.779, 1.683, 10.365], [6.536, 9.575, 9.031], [4.08, 8.462, 2.369], [8.66, 5.425, 0.35], [9.913, 0.208, 0.881], [9.67, 4.771, 3.11], [10.754, 7.73, 6.665], [5.449, 6.888, 7.226], [2.612, 10.598, 4.112], [0.881, 10.127, 8.03], [4.801, 9.324, 5.233], [5.376, 2.313, 5.571], [6.458, 4.131, 10.289], [0.551, 9.613, 10.538], [8.509, 8.785, 0.085], [0.963, 0.76, 5.786], [7.172, 8.995, 4.133], [2.998, 4.585, 5.627], [10.377, 0.617, 9.368], [9.436, 10.762, 6.998], [1.965, 4.592, 10.101], [3.84, 0.285, 1.42], [9.63, 8.766, 8.709], [9.803, 10.212, 4.484], [2.857, 2.111, 4.498], [1.027, 4.102, 7.679], [9.015, 9.587, 2.263], [3.579, 2.63, 6.977], [6.001, 2.311, 8.243]], "Si": [[1.829, 0.886, 4.414], [4.999, 1.792, 7.107], [5.068, 10.562, 0.714], [3.813, 3.216, 5.218], [10.253, 6.267, 6.128]], "Ta": [[11.046, 0.74, 7.356], [4.68, 10.185, 8.949], [2.587, 3.583, 8.633], [2.267, 6.328, 5.598], [6.769, 5.748, 0.064], [10.184, 0.137, 2.884], [1.356, 6.24, 10.982], [7.198, 2.033, 4.339], [8.328, 10.048, 5.673], [7.389, 8.695, 2.275], [5.878, 7.786, 5.653], [3.194, 1.855, 0.527], [10.472, 9.078, 0.825], [5.086, 3.806, 2.152], [9.94, 4.479, 1.325], [3.339, 8.829, 4.046], [7.974, 8.432, 9.41], [9.582, 1.679, 10.706], [7.984, 5.56, 3.774], [4.172, 7.333, 0.657]], "Ti": [[1.297, 0.1, 9.796], [0.267, 8.342, 8.251], [4.122, 6.737, 8.538], [10.395, 3.853, 8.097], [6.072, 2.333, 10.088]]}}, "run_times": ["melt and quench on the learned potential PET-MAD-S 1.6 (with VASP's single points, to correct its pressure), 6 runs (97 to 100 atoms): 6,070 to 6,892 s each on 4 vCPUs (AMD EPYC).", "r²SCAN+rVV10 relaxation in VASP, 6 runs (97 to 100 atoms): 470 to 1,885 s each on 16 vCPUs (AMD EPYC).", "r²SCAN response to a field in VASP, 4 runs (97 to 100 atoms): 1,721 to 3,291 s each on 16 vCPUs (AMD EPYC).", "r²SCAN+rVV10 force constants in VASP, 4 runs (97 to 100 atoms): 657 to 1,063 s each on 16 vCPUs (AMD EPYC, Intel Xeon).", "r²SCAN+rVV10 elastic constants in VASP, 6 runs (97 to 100 atoms): 862 to 1,992 s each on 16 vCPUs (AMD EPYC, Intel Xeon).", "HSE06 levels in VASP, 4 runs (97 to 100 atoms): 216 to 266 s each on 16 vCPUs (AMD EPYC, Intel Xeon).", "r²SCAN optical spectrum in VASP, 4 runs (97 to 100 atoms): 618 to 709 s each on 16 vCPUs (AMD EPYC, Intel Xeon).", "r²SCAN response to a field in VASP (again, by damped steps, as the Born charges had missed their sum rule) (100 atoms): 2,523 s on 16 vCPUs (Intel Xeon)."]}